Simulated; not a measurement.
{"formula": "Ca2RhGa7", "space_group": "P-4m2", "property": "Bader charges", "method": {"name": "r²SCAN, with Bader's analysis of the density", "program": "our DFT code", "known_error": "In our tests on over 100 crystals, our DFT code's and VASP's mean charges of an element differed by 0.01 e in the median, and by about 0.3 e at most, in perchlorates, where our DFT code's match a calculation with all the electrons."}, "notes": ["Sites are numbered by element in the order of the structure's list, and are given only where an element's atoms differ by 0.05 e or more.", "A Bader charge is not an oxidation state: in a salt it's usually smaller, and in an alloy it also counts how the atoms share the space.", "Our own script averages the atoms' charges, and gives any maximum of the density on a bond between two like atoms of a non-metal or metalloid to those atoms.", "Electrons between the atoms, as in an electride, count as an atom's unless the density has a maximum there."], "structure": {"cell": {"a": 4.155, "c": 10.969}, "sites": [["Ca", "2g", 0, 0.5, 0.2419], ["Rh", "1a", 0, 0, 0], ["Ga", "1b", 0.5, 0.5, 0], ["Ga", "1c", 0.5, 0.5, 0.5], ["Ga", "1d", 0, 0, 0.5], ["Ga", "2g", 0, 0.5, 0.6414], ["Ga", "2g", 0, 0.5, 0.8688]], "relaxed_in": "r²SCAN", "starting_structure": "a calculated one from the Alexandria database"}, "values": {"mean_charges_e": {"Ca": 1.39, "Rh": -0.91, "Ga": -0.27}, "charges_of_unlike_sites_e": {"Ga1": -0.04, "Ga2": -0.16, "Ga3": -0.17, "Ga4": -0.53, "Ga5": -0.23}, "mean_basin_volumes_Å3": {"Ca": 14.3, "Rh": 22.5, "Ga": 19.8}}, "ground_state": {"method": "r²SCAN", "program": "our DFT code", "energy_above_hull_meV_per_atom": 72, "magnetic_order": "none"}, "run_times": {"this_property": ["Our DFT code, r²SCAN single point with Bader charges (10 atoms, 432 k-points): 35 s on 4 vCPUs (AMD EPYC)."]}}